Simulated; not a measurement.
{"series": "Ions by the loss of Cl from MCl4(OtBu), in the gas", "what_changes": "the central atom, M", "about": "These values are gathered from the members' own records, and the series may have further members that aren't given here. A pair of members is compared in the methods that have both. The methods disagree on it if two put it in opposite orders, each by more than any stated margin, and it's otherwise too close to tell if one is within that margin. Signs are counted likewise. A percentage is null where the mean size is within the margin. Agreement between methods doesn't show that they're right.", "quantities": [{"quantity": "the threshold at 0 K of dissociative attachment, with the electron on what is lost, in eV", "methods_and_checks": ["A threshold is the least energy that an electron has to bring for the parts at rest, with no barrier or resonance calculated, and a negative one means that the step gives out energy. Single points in PySCF, in a triple-zeta basis with diffuse functions (quadruple zeta for CCSD(T)), on ωB97X-D3(BJ) structures, with a shared spin–orbit shift and, unless the value is vertical, zero-point energy. A member may never have been made. Each ion has the lowest form that any start reached. Other isomers weren't searched for, and may lie lower. Thresholds of attachment aren't checked against measurements."], "members": [{"member": "e⁻ + NbCl4(OtBu) → NbCl3(OtBu) + Cl⁻", "ωB97M-V": -0.52, "PBE0-D3(BJ)": -0.31, "r²SCAN-D4": -0.14, "B2GP-PLYP-D3(BJ)": -0.18}, {"member": "e⁻ + TaCl4(OtBu) → TaCl3(OtBu) + Cl⁻", "ωB97M-V": 0.27, "PBE0-D3(BJ)": 0.41, "r²SCAN-D4": 0.46, "B2GP-PLYP-D3(BJ)": 0.54}, {"member": "e⁻ + MoCl4(OtBu) → MoCl3(OtBu) + Cl⁻", "ωB97M-V": -1.28, "PBE0-D3(BJ)": -1.11, "r²SCAN-D4": -0.97, "B2GP-PLYP-D3(BJ)": -0.92}], "agreement": {"margin": 0.05, "all methods": {"on_each_member's_sign": {"agree": 3, "disagree": 0}, "on_each_pair's_order": {"agree": 3, "disagree": 0}}, "PBE0-D3(BJ) against ωB97M-V": {"on_each_member's_sign": {"agree": 3, "disagree": 0}, "on_each_pair's_order": {"agree": 3, "disagree": 0}, "mean_difference": 0.173, "mean_absolute_difference_as_percent_of_the_mean_size": 25.1, "mean_absolute_difference_in_changes_between_members_as_percent_of_their_mean_size": 4.5}, "r²SCAN-D4 against ωB97M-V": {"on_each_member's_sign": {"agree": 3, "disagree": 0}, "on_each_pair's_order": {"agree": 3, "disagree": 0}, "mean_difference": 0.293, "mean_absolute_difference_as_percent_of_the_mean_size": 42.5, "mean_absolute_difference_in_changes_between_members_as_percent_of_their_mean_size": 12.3}, "B2GP-PLYP-D3(BJ) against ωB97M-V": {"on_each_member's_sign": {"agree": 3, "disagree": 0}, "on_each_pair's_order": {"agree": 3, "disagree": 0}, "mean_difference": 0.323, "mean_absolute_difference_as_percent_of_the_mean_size": 46.9, "mean_absolute_difference_in_changes_between_members_as_percent_of_their_mean_size": 5.8}}}, {"quantity": "the threshold at 0 K of dissociative ionisation, in eV", "methods_and_checks": ["A threshold is the least energy that an electron has to bring for the parts at rest, with no barrier or resonance calculated, and a negative one means that the step gives out energy. Single points in PySCF, in a triple-zeta basis with diffuse functions (quadruple zeta for CCSD(T)), on ωB97X-D3(BJ) structures, with a shared spin–orbit shift and, unless the value is vertical, zero-point energy. A member may never have been made. Each ion has the lowest form that any start reached. Other isomers weren't searched for, and may lie lower. The check that follows covers only the members that are marked as within it. On 16 measured thresholds of dissociative ionisation (of halomethanes, three hydrides and three carbonyls), ωB97M-V is off by a mean of 0.25 eV (2.1%), which passes the limit of 3% that was set beforehand, as do its trends."], "members": [{"member": "e⁻ + NbCl4(OtBu) → NbCl3(OtBu)⁺ + Cl + 2 e⁻", "ωB97M-V": 9.96, "PBE0-D3(BJ)": 9.93, "r²SCAN-D4": 9.95, "B2GP-PLYP-D3(BJ)": 9.89}, {"member": "e⁻ + TaCl4(OtBu) → TaCl3(OtBu)⁺ + Cl + 2 e⁻", "ωB97M-V": 10.12, "PBE0-D3(BJ)": 10.08, "r²SCAN-D4": 10.08, "B2GP-PLYP-D3(BJ)": 10.06}, {"member": "e⁻ + MoCl4(OtBu) → MoCl3(OtBu)⁺ + Cl + 2 e⁻", "ωB97M-V": 10.19, "PBE0-D3(BJ)": 10.14, "r²SCAN-D4": 10.13, "B2GP-PLYP-D3(BJ)": 10.09}], "agreement": {"margin": 0.05, "all methods": {"on_each_member's_sign": {"agree": 3, "disagree": 0}, "on_each_pair's_order": {"agree": 2, "disagree": 0, "too_close_to_tell": 1}}, "PBE0-D3(BJ) against ωB97M-V": {"on_each_member's_sign": {"agree": 3, "disagree": 0}, "on_each_pair's_order": {"agree": 3, "disagree": 0}, "mean_difference": -0.04, "mean_absolute_difference_as_percent_of_the_mean_size": 0.4, "mean_absolute_difference_in_changes_between_members_as_percent_of_their_mean_size": 8.7}, "r²SCAN-D4 against ωB97M-V": {"on_each_member's_sign": {"agree": 3, "disagree": 0}, "on_each_pair's_order": {"agree": 2, "disagree": 0, "too_close_to_tell": 1}, "mean_difference": -0.0367, "mean_absolute_difference_as_percent_of_the_mean_size": 0.4, "mean_absolute_difference_in_changes_between_members_as_percent_of_their_mean_size": 21.7}, "B2GP-PLYP-D3(BJ) against ωB97M-V": {"on_each_member's_sign": {"agree": 3, "disagree": 0}, "on_each_pair's_order": {"agree": 2, "disagree": 0, "too_close_to_tell": 1}, "mean_difference": -0.0767, "mean_absolute_difference_as_percent_of_the_mean_size": 0.8, "mean_absolute_difference_in_changes_between_members_as_percent_of_their_mean_size": 17.4}}}, {"quantity": "the threshold at 0 K of dissociative attachment, with the electron on what remains, in eV", "methods_and_checks": ["A threshold is the least energy that an electron has to bring for the parts at rest, with no barrier or resonance calculated, and a negative one means that the step gives out energy. Single points in PySCF, in a triple-zeta basis with diffuse functions (quadruple zeta for CCSD(T)), on ωB97X-D3(BJ) structures, with a shared spin–orbit shift and, unless the value is vertical, zero-point energy. A member may never have been made. Each ion has the lowest form that any start reached. Other isomers weren't searched for, and may lie lower. Thresholds of attachment aren't checked against measurements."], "members": [{"member": "e⁻ + NbCl4(OtBu) → NbCl3(OtBu)⁻ + Cl", "ωB97M-V": 1.17, "PBE0-D3(BJ)": 1.43, "r²SCAN-D4": 1.74, "B2GP-PLYP-D3(BJ)": 1.64}, {"member": "e⁻ + TaCl4(OtBu) → TaCl3(OtBu)⁻ + Cl", "note": "ωB97M-V lies 0.30 eV outside the other functionals' range for this value, so the main value is unsure. In smaller compounds of transition metals where it did so, CCSD(T) usually lay towards the others. In ωB97M-V, TaCl3(OtBu)⁻ is a mixture of spins (⟨S²⟩ is 0.15, against 0.00 for a pure singlet), and no energy is corrected for that.", "ωB97M-V": 2.29, "PBE0-D3(BJ)": 2.59, "r²SCAN-D4": 2.68, "B2GP-PLYP-D3(BJ)": 2.63}, {"member": "e⁻ + MoCl4(OtBu) → MoCl3(OtBu)⁻ + Cl", "note": "ωB97M-V lies 0.33 eV outside the other functionals' range for this value, so the main value is unsure. In smaller compounds of transition metals where it did so, CCSD(T) usually lay towards the others.", "ωB97M-V": -0.07, "PBE0-D3(BJ)": 0.25, "r²SCAN-D4": 0.59, "B2GP-PLYP-D3(BJ)": 0.48}], "agreement": {"margin": 0.05, "all methods": {"on_each_member's_sign": {"agree": 2, "disagree": 1}, "on_each_pair's_order": {"agree": 3, "disagree": 0}}, "PBE0-D3(BJ) against ωB97M-V": {"on_each_member's_sign": {"agree": 2, "disagree": 1}, "on_each_pair's_order": {"agree": 3, "disagree": 0}, "mean_difference": 0.293, "mean_absolute_difference_as_percent_of_the_mean_size": 24.9, "mean_absolute_difference_in_changes_between_members_as_percent_of_their_mean_size": 2.5}, "r²SCAN-D4 against ωB97M-V": {"on_each_member's_sign": {"agree": 2, "disagree": 1}, "on_each_pair's_order": {"agree": 3, "disagree": 0}, "mean_difference": 0.54, "mean_absolute_difference_as_percent_of_the_mean_size": 45.9, "mean_absolute_difference_in_changes_between_members_as_percent_of_their_mean_size": 11.4}, "B2GP-PLYP-D3(BJ) against ωB97M-V": {"on_each_member's_sign": {"agree": 2, "disagree": 1}, "on_each_pair's_order": {"agree": 3, "disagree": 0}, "mean_difference": 0.453, "mean_absolute_difference_as_percent_of_the_mean_size": 38.5, "mean_absolute_difference_in_changes_between_members_as_percent_of_their_mean_size": 8.9}}}]}